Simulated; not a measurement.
{"formula": "Y2Sc6Zr", "space_group": "P-62m", "property": "a calculation that gave no result", "of": {"calculation": "magnetocrystalline anisotropy", "settings": {"functional": "r2SCAN", "self-consistent": false}}, "method": {"name": "magnetocrystalline anisotropy, for the crystal as relaxed in r²SCAN", "program": "dft"}, "notes": ["The remaining notes are on the crystal's structure and ground state.", "r²SCAN can give a metal moments that are too large, or that the real one lacks, and can choose the wrong order."], "caution": "The crystal's structure or ground state is in some doubt; see the notes after the results.", "structure": {"cell": {"a": 9.115, "c": 3.287}, "sites": [["Y", "2c", "1/3", "2/3", 0], ["Sc", "3f", 0.2986, 0, 0], ["Sc", "3g", 0.6627, 0, 0.5], ["Zr", "1b", 0, 0, 0.5]], "relaxed_in": "r²SCAN", "starting_structure": "a calculated one from the Alexandria database"}, "ground_state": {"method": "r²SCAN", "program": "dft", "energy_above_hull_meV_per_atom": 80, "magnetic_order": "ferrimagnetic"}, "notes_on_the_results": {"notes": ["The anisotropy is not settled, since the spins' response to spin–orbit coupling could not be solved.", "The remaining notes are on the crystal's structure and ground state.", "In its magnetic order, a distortion shifts atoms by up to 0.02 Å, which is averaged out in the structure that is given."]}, "run_times": {"this_calculation": ["r²SCAN single point with force-theorem magnetic anisotropy, stopped by an error (9 atoms, 160 k-points, spin-polarised): 2.7 min on 16 vCPUs (AMD EPYC)."]}}